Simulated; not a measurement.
{"formula": "MoAlB", "space_group": "Cmcm", "property": "vacancy", "of": {"defect": "Mo vacancy", "charge": 0}, "method": {"name": "r²SCAN supercell, relaxed in a fixed cell", "program": "dft", "known_error": "In 25 pure metals the vacancy's energy was 0.3 eV from the measured one on average and up to 1.1 eV off; no alloy or metallic compound was checked, and of magnetic compounds only two oxides, whose O vacancies were 0.3 and 0.9 eV too high."}, "notes": ["It is in a supercell of 72 atoms that repeats every 9.6 Å.", "In the compound the chemical potential of Mo is at most its element's, and wherever it is lower, the vacancy costs less by as much."], "values": {"formation_energy_with_its_atom_put_in_its_element_eV": 2.52, "the_same_with_no_atom_moved_eV": 3.28, "element_as": "bcc Mo (space group Im-3m)", "change_of_net_moment_muB": 0.0}, "structure": {"cell": {"a": 3.203, "b": 13.976, "c": 3.098}, "sites": [["Mo", "4c", 0, 0.0893, 0.25], ["Al", "4c", 0, 0.3014, 0.25], ["B", "4c", 0, 0.4664, 0.25]], "relaxed_in": "r²SCAN", "starting_structure": "a measured one from the Crystallography Open Database"}, "ground_state": {"method": "r²SCAN", "program": "dft", "energy_above_hull_meV_per_atom": 0, "magnetic_order": "none"}, "notes_on_the_results": {"notes": ["Relaxing moves the nearest atoms: 6 B by up to 0.10 Å inwards; 4 Al by 0.23 Å inwards.", "A learned potential (PET-OMat) gave DFT its first guess, and found no other low minimum by pushing the atoms around this vacancy."]}, "run_times": {"this_property": ["The learned potential PET-OMat, relaxations of a supercell with a vacancy (71 atoms, 1 defect position): 31 s on 16 vCPUs (Intel Xeon).", "r²SCAN relaxation in a fixed cell, 2 runs (3×3×3 k-mesh): 30 s (71 atoms, 5 steps) and 35 s (72 atoms, 4 steps) on 16 vCPUs (AMD EPYC).", "r²SCAN single point, 4 runs (71 atoms): from 22 s (3×3×3 k-mesh) to 85 s (192 k-points) on 16 vCPUs (AMD EPYC), summing to 3.3 min.", "r²SCAN single point, 2 runs (6 atoms): 4 s (324 k-points) and 45 s (2,304 k-points) on 4 vCPUs.", "Together these used 82 vCPU-minutes.", "Its runs, timed or not, include those on the perfect crystal, but not any shared ones behind its element's energy."]}}